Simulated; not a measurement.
{"formula": "C17H17N3OS", "space_group": "P-1", "property": "relaxed structure and formation energy", "method": {"name": "r²SCAN+rVV10", "program": "dft", "known_error": "On molecular and organic crystals with hydrogen in our tests, none with a Hubbard U, it put 14 formation energies 0.1 eV per atom below their measured enthalpies, and made volumes 5% too small, on average. Its competing phases and elements may have used any of our builds. Put on one zero, their energies agreed within 0.13 meV per atom in nine of ten, but about one magnetic run in fifty ended in another state."}, "notes": ["The hull is built from a list of measured and predicted phases of these elements, in the same method. Most of those were relaxed by a learned potential and then loosely by DFT, which in a few left the potential's cell as it was.", "The formation energy leaves out zero-point energy, which matters with so much hydrogen.", "The cohesive energy is relative to free atoms, and not to free molecules.", "An organic compound can lie far above the hull and still keep, since its bonds change only over high barriers.", "The groups are judged by their atoms' distances, and leave out bonds to metals.", "A label such as C1 counts that element's sites, in the structure's order.", "The formation energy is relative to graphite, H₂ molecules, O₂ molecules, N₂ molecules and orthorhombic S₈.", "Our list of phases has no other structure of this formula, so none was compared.", "In a crystal of molecules, the gap in r²SCAN+rVV10 was typically 35 to 45% narrower than by G₀W₀ in our tests."], "structure": {"cell": {"a": 6.882, "b": 8.428, "c": 13.397, "alpha": 104.53, "beta": 95.65, "gamma": 102.15}, "sites": [["C", "2i", -0.0039, 0.3684, 0.0879], ["C", "2i", 0.0293, 0.8011, 0.9152], ["C", "2i", 0.0982, 0.1536, 0.154], ["C", "2i", 0.1451, 0.4924, 0.1603], ["C", "2i", 0.1736, 0.3355, 0.4821], ["C", "2i", 0.1937, 0.1215, 0.713], ["C", "2i", 0.2229, 0.2125, 0.8194], ["C", "2i", 0.2468, 0.2759, 0.2276], ["C", "2i", 0.268, 0.4455, 0.2312], ["C", "2i", 0.2933, 0.5386, 0.7071], ["C", "2i", 0.3379, 0.6932, 0.3851], ["C", "2i", 0.3365, 0.0309, 0.6896], ["C", "2i", 0.3499, 0.9276, 0.5891], ["C", "2i", 0.3682, 0.3508, 0.5457], ["C", "2i", 0.3863, 0.192, 0.8779], ["C", "2i", 0.4632, 0.2716, 0.9912], ["C", "2i", 0.4865, 0.7394, 0.4776], ["H", "2i", 0.1004, 0.5953, 0.9668], ["H", "2i", 0.0711, 0.1217, 0.6557], ["H", "2i", 0.0797, 0.0222, 0.1524], ["H", "2i", 0.0494, 0.3083, 0.5251], ["H", "2i", 0.1462, 0.8977, 0.9715], ["H", "2i", 0.1263, 0.2907, 0.853], ["H", "2i", 0.1675, 0.6249, 0.1642], ["H", "2i", 0.151, 0.2335, 0.4106], ["H", "2i", 0.1685, 0.4527, 0.4618], ["H", "2i", 0.298, 0.6632, 0.6959], ["H", "2i", 0.1393, 0.4607, 0.6872], ["H", "2i", 0.2373, 0.925, 0.5249], ["H", "2i", 0.3422, 0.2402, 0.2832], ["H", "2i", 0.3444, 0.3144, 0.0303], ["H", "2i", 0.3481, 0.5531, 0.7886], ["H", "2i", 0.4111, 0.6178, -0.0035], ["H", "2i", 0.5158, 0.185, 0.0297], ["O", "2i", 0.177, 0.7321, 0.3681], ["N", "2i", 0.4053, 0.5751, 0.3099], ["N", "2i", 0.4223, 0.4554, 0.6434], ["N", "2i", 0.4859, 0.8426, 0.5749], ["S", "2i", 0.4941, 0.9413, 0.1989]], "relaxed_in": "r²SCAN+rVV10", "before_relaxation": {"source": "a measured one from the Crystallography Open Database", "space_group": "P-1", "cell": {"a": 7.042, "b": 8.664, "c": 13.988, "alpha": 106.73, "beta": 95.39, "gamma": 99.57}, "sites": [["C", "2i", 0.0045, 0.3766, 0.0944], ["C", "2i", 0.0182, 0.788, 0.9104], ["C", "2i", 0.0995, 0.1658, 0.1565], ["C", "2i", 0.1469, 0.4946, 0.1658], ["C", "2i", 0.1886, 0.3438, 0.4895], ["C", "2i", 0.1897, 0.116, 0.7176], ["C", "2i", 0.2215, 0.2008, 0.8226], ["C", "2i", 0.2414, 0.2836, 0.2303], ["C", "2i", 0.2618, 0.447, 0.2337], ["C", "2i", 0.3043, 0.5374, 0.7127], ["C", "2i", 0.3312, 0.691, 0.3871], ["C", "2i", 0.3326, 0.0296, 0.6888], ["C", "2i", 0.3464, 0.9248, 0.5888], ["C", "2i", 0.3812, 0.3556, 0.5503], ["C", "2i", 0.3833, 0.1822, 0.8734], ["C", "2i", 0.4624, 0.2539, 0.9849], ["C", "2i", 0.4784, 0.7373, 0.4744], ["H", "2i", 0.0758, 0.5922, 0.9502], ["H", "2i", 0.084, 0.1185, 0.6733], ["H", "2i", 0.0846, 0.0554, 0.1526], ["H", "2i", 0.0853, 0.3204, 0.5266], ["H", "2i", 0.1127, 0.867, 0.9587], ["H", "2i", 0.1371, 0.2643, 0.8538], ["H", "2i", 0.1649, 0.6044, 0.1679], ["H", "2i", 0.172, 0.2573, 0.4266], ["H", "2i", 0.1855, 0.4464, 0.4765], ["H", "2i", 0.2207, 0.5868, 0.6776], ["H", "2i", 0.2267, 0.4539, 0.7332], ["H", "2i", 0.2535, 0.9177, 0.535], ["H", "2i", 0.3201, 0.2528, 0.2758], ["H", "2i", 0.365, 0.3005, 0.0205], ["H", "2i", 0.3801, 0.6201, 0.7712], ["H", "2i", 0.4238, 0.6619, 0.0054], ["H", "2i", 0.496, 0.1686, 0.0102], ["O", "2i", 0.1719, 0.733, 0.3741], ["N", "2i", 0.3964, 0.5734, 0.3116], ["N", "2i", 0.4349, 0.4632, 0.6457], ["N", "2i", 0.4794, 0.8426, 0.5715], ["S", "2i", 0.4956, 0.9456, 0.2076]]}}, "values": {"formation_energy_eV_per_atom": -0.042, "energy_above_hull_meV_per_atom": 219, "cohesive_energy_eV_per_atom": 4.94, "band_gap_eV": 2.26, "gap_is_direct": false, "least_direct_gap_eV": 2.31, "density_g_per_cm3": 1.42, "volume_Å3_per_atom": 9.31, "magnetic_order": "none", "covalent_groups_of_non_metals_per_formula_unit": {"C17H17N3OS": 1}, "dimensions_of_bonding": 0, "is_polar": false, "nearest_neighbours_Å": {"C–H": 1.08, "C–O": 1.24, "C–N": 1.29, "C–C": 1.37, "C–S": 1.73}, "neighbours": {"C1, C2, C3, C4, C6, C7 and C8": "1 H at 1.08 to 1.09 Å and 2 C at 1.37 to 1.41 Å (C–C–C 113 to 121°)", "C5 and C16": "3 H at 1.09 Å and 1 C at 1.48 to 1.49 Å", "C9, C14 and C17": "2 C at 1.39 to 1.48 Å and 1 N at 1.35 to 1.41 Å", "C10": "3 H at 1.09 Å and 1 N at 1.46 Å", "C11": "1 O at 1.24 Å, 1 N at 1.42 Å and 1 C at 1.44 Å", "C12 and C15": "2 C at 1.37 to 1.49 Å (127 to 128° apart) and 1 S at 1.73 to 1.74 Å", "C13": "1 H at 1.09 Å, 1 N at 1.29 Å and 1 C at 1.43 Å (N–C–C 122°)", "H1, H2, H3, H4, H5, H6, H7, H8, H9, H10, H11, H12, H13, H14, H15, H16 and H17": "1 C at 1.08 to 1.09 Å", "O": "1 C at 1.24 Å", "N1 and N2": "1 N at 1.39 Å and 2 C at 1.35 to 1.46 Å", "N3": "2 C at 1.29 and 1.37 Å (120° apart)", "S": "2 C at 1.73 and 1.74 Å (92° apart)"}, "lowest_mixture_of_other_formulas": [{"formula": "C", "share_of_atoms": 0.41}, {"formula": "(NH4)2S", "space_group": "Fm-3m", "share_of_atoms": 0.282, "formation_energy_eV_per_atom": -0.377, "structure_is_from": "OQMD"}, {"formula": "NH3·H2O", "space_group": "Pbca", "share_of_atoms": 0.179, "formation_energy_eV_per_atom": -0.675}, {"formula": "CH4", "space_group": "I-43m", "share_of_atoms": 0.128, "formation_energy_eV_per_atom": -0.258, "structure_is_from": "the Materials Project"}], "energy_above_that_mixture_meV_per_atom": 219}, "measured": ["Measured at 291 K: a = 7.042 Å, b = 8.664 Å, c = 13.988 Å, α = 106.73°, β = 95.39° and γ = 99.57° (Wang et al., Acta Crystallographica E, 2007; COD 2214058). The relaxed volume is 8.9% smaller. In the measured cell, the relaxed fractional coordinates put every atom but H within 0.16 Å of its measured place, and every H within 0.87 Å. A measured place of H is often rough, above all where it was found with X-rays, which hardly see H and put it too near the atom that it is bonded to."], "notes_on_the_results": {"notes": ["DFT reaches this structure both by itself and after a learned potential has taken the relaxation's first steps. No distortion of lower symmetry was looked for, except any that an order of spins or orbitals brings, so the crystal may be unstable against one.", "Its volume ends 9% smaller than in the measured structure from which it began. The calculation leaves out thermal and zero-point expansion.", "The strongest bonds, judged by their lengths, form separate C₁₇H₁₇ON₃S groups, and the shortest contact between those is H–H at 2.10 Å. Between atoms other than H it is C–C at 3.17 Å.", "No moments survive from a start with parallel spins.", "The band gap is indirect, from the zone-boundary point k = (0.5, 0, −0.5) to the zone-boundary point k = (0.5, −0.5, 0). The least direct gap lies at a point near k = (−0.44, 0.18, 0.17). Here k is in the reciprocal axes of the conventional cell."]}, "run_times": {"relaxation_and_ground_state": ["The learned potential PET-MAD, first guess at the structure, which DFT may not use (78 atoms): 97 s on 4 vCPUs (AMD EPYC).", "r²SCAN+rVV10 single point, 2 runs (78 atoms, 18 k-points, spin-polarised): 28 to 38 s each on 16 vCPUs (Intel Xeon).", "r²SCAN+rVV10 relaxation, 4 runs (78 atoms): from 25 s (18 k-points, 2 steps) to 86 s (64 k-points, 2 steps) on 16 vCPUs, summing to 4.2 min.", "r²SCAN+rVV10 single point with band energies, 2 runs (78 atoms, 18 k-points): 40 s (bands at 53 k-points) and 48 s (bands at 94 k-points) on 16 vCPUs (Intel Xeon).", "Together these used 1.9 vCPU-hours."]}}